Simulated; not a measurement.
{"formula": "Ba2AlSbS5", "space_group": "Pnma", "property": "spin–orbit splittings at the band edges", "method": {"name": "r²SCAN with spin–orbit coupling", "program": "dft", "known_error": "In our tests on 11 semiconductors with no atom heavier than tellurium, r²SCAN's split-off energies were typically 5% under the measured ones (in Carrier and Wei, arXiv:cond-mat/0403409), while its gaps are usually too narrow, and its spin splittings have had only one test against measurement (Sakano et al., arXiv:1205.3005)."}, "notes": ["The bands, and so the gap, were made self-consistent with spin–orbit coupling, with no atom moved.", "The crystal has an inversion, which with time reversal keeps every level twofold, so no band's spins are split.", "Coordinates of k are in the reciprocal axes of the conventional cell.", "The remaining notes are on the crystal's structure and ground state.", "The gap in r²SCAN+rVV10 is typically 20 to 30% too narrow, by our tests."], "structure": {"cell": {"a": 12.155, "b": 8.886, "c": 8.959}, "sites": [["Ba", "8d", 0.1769, 0.0072, 0.12], ["Al", "4c", 0.4058, 0.25, 0.3255], ["Sb", "4c", 0.4772, 0.25, 0.975], ["S", "4c", 0.0063, 0.25, 0.9714], ["S", "4c", 0.228, 0.25, 0.3805], ["S", "4c", 0.2892, 0.25, 0.8805], ["S", "8d", 0.0545, 0.5525, 0.6744]], "relaxed_in": "r²SCAN+rVV10", "starting_structure": "a calculated one from the Open Quantum Materials Database"}, "values": {"r²SCAN_gap_without_the_coupling_eV": 2.82, "r²SCAN_gap_with_the_coupling_eV": 2.79, "valence_top_at": "zone-boundary point k = (0, 0.5, 0.5)", "conduction_bottom_at": "near k = (0, 0, 0.21)", "valence_spin_splitting_meV": 0, "valence_spin_splitting_coefficient_α_eV_Å": 0, "conduction_spin_splitting_meV": 0, "conduction_spin_splitting_coefficient_α_eV_Å": 0}, "measured": ["Measured: band gap 2.57 eV (powder, 295 K, diffuse reflectance)."], "ground_state": {"method": "r²SCAN+rVV10", "program": "dft", "energy_above_hull_meV_per_atom": 0, "magnetic_order": "none"}, "notes_on_the_results": {"notes": ["Without the coupling, neither edge is a threefold level that lies clear of the other bands, so no split-off energy is given."]}, "run_times": {"this_property": ["r²SCAN single point (36 atoms, 18 k-points): 26 s on 4 vCPUs (AMD EPYC).", "r²SCAN single point (36 atoms, 36 k-points): 13 s on 16 vCPUs (AMD EPYC).", "r²SCAN single point with band energies, 4 runs (36 atoms, 18 k-points): from 15 s (bands at 10 k-points) to 36 s (bands at 49 k-points) on 16 vCPUs, summing to 1.7 min.", "r²SCAN+SOC single point with band energies (36 atoms, 18 k-points, with a search for the band edges over many further k-points): 59 s on 16 vCPUs (AMD EPYC).", "Together these used 48 vCPU-minutes."]}}